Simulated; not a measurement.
{"formula": "Mg2Ga2Se3S2", "space_group": "P-3m1", "property": "lattice thermal conductivity", "of": {"temperature_K": 300}, "method": {"name": "the phonons' Boltzmann equation with three-phonon, four-phonon and isotope scattering, and wave-like tunnelling between branches, on forces from r²SCAN+rVV10", "program": "The DFT code, phono3py 4.13 and FourPhonon 1.3, with our own scripts for the force constants", "known_error": "In our test of r²SCAN+rVV10 near 300 K on 14 crystals of layers or chains, and none of molecules, it was typically a factor of 1.4 from the measured value, and mostly too high."}, "notes": ["The crystal is taken as perfectly ordered, and any mixing of its elements on one kind of site, as in a solid solution, would usually lower the conductivity, and greatly if their masses differ widely.", "The conductivity is a mean over directions, for the perfect lattice as it is at 0 K, whether or not that survives to this temperature.", "The force constants were fitted to the forces in 100 randomly displaced supercells, with Born charges found by perturbation theory with r²SCAN.", "Across weak bonds the value is the least sure: in three layered crystals, other random supercells moved it by 11 to 24%, and the ratio of the best direction to the worst by up to 37%.", "The strongest bonds set the cubic forces' share, which says little of a loosely held atom.", "The carriers' medians are weighted by the heat that each mode carries, and that of the free path needn't be the product of the other two. These medians follow whichever modes still carry the heat, so more scattering can raise them.", "The carriers' speed along a direction is only its part that way, and the figures that name no direction are of the mean.", "Branches are counted from the lowest at each wavevector.", "The phonons' mesh has 867 wavevectors, and a listed mode's share of the heat is that of all its equivalent wavevectors together. The modes nearest Γ also stand for the longer waves that the mesh misses, so their shares, and those of the lowest frequencies, depend on the mesh.", "Tunnelling between branches is in the conductivity, and is left out of the shares of the heat and of the medians.", "The grains' walls are taken to scatter every phonon. The values by axis within one grain include tunnelling.", "An element's sites are numbered in the order in which the structure lists them.", "Wavevectors q are in the reciprocal axes of the conventional cell.", "The remaining notes are on the crystal's structure and ground state.", "The gap in r²SCAN+rVV10 is typically 20 to 30% too narrow, by our tests."], "values": {"conductivity_W_per_m_K": 8.1, "conductivity_by_axis_W_per_m_K": {"a": 12, "b": 12, "c": 1.2}, "isotopically_pure_conductivity_W_per_m_K": 8.4, "conductivity_in_100_nm_grains_W_per_m_K": 5.0, "conductivity_by_axis_within_one_100_nm_grain_W_per_m_K": {"a": 7.2, "b": 7.2, "c": 0.61}, "frequency_below_which_heat_is_carried_in_100_nm_grains_cm-1": {"50%": 76, "90%": 122}, "percent_of_heat_by_the_lowest_three_branches_in_100_nm_grains": 44, "lattice_thermal_diffusivity_mm2_per_s": 4.7, "isochoric_heat_capacity_MJ_per_m3_K": 1.73, "heat_carriers": {"median_free_path_nm": 54, "median_speed_km_per_s": 2.3, "median_lifetime_ps": 22, "percent_of_heat_capacity_that_carries_half_the_heat": 2.1}, "heat_carriers_along_the_best_direction": {"median_speed_km_per_s": 2.0, "median_lifetime_ps": 21, "percent_of_heat_capacity_that_carries_half_the_heat": 1.4}, "heat_carriers_along_the_worst_direction": {"median_speed_km_per_s": 1.2, "median_lifetime_ps": 51, "percent_of_heat_capacity_that_carries_half_the_heat": 0.11}, "frequency_below_which_heat_is_carried_cm-1": {"50%": 64, "90%": 105}, "percent_of_heat_by_frequency_cm-1": {"0 to 20": 6, "20 to 40": 21, "40 to 60": 19, "60 to 80": 23, "80 to 100": 20, "100 to 120": 5, "120 to 140": 2, "over 140": 5}, "percent_of_heat_by_branch": {"1": 14, "2": 19, "3": 19, "4": 13, "5": 6, "6": 10, "7 to 27": 19}, "modes_that_carry_the_most_heat": [{"branch": 3, "at": "q = (1/17, 0, 0)", "equivalent_wavevectors": 6, "frequency_cm-1": 30, "speed_km_per_s": 5.0, "lifetime_ps": 58, "percent_of_heat": 4.2}, {"branch": 3, "at": "q = (1/17, 0, 1/3)", "equivalent_wavevectors": 6, "frequency_cm-1": 33, "speed_km_per_s": 4.0, "lifetime_ps": 50, "percent_of_heat": 2.7}, {"branch": 2, "at": "q = (1/17, 0, 0)", "equivalent_wavevectors": 6, "frequency_cm-1": 17, "speed_km_per_s": 2.8, "lifetime_ps": 110, "percent_of_heat": 2.6}, {"branch": 3, "at": "q = (0, 1/17, 1/3)", "equivalent_wavevectors": 6, "frequency_cm-1": 33, "speed_km_per_s": 4.1, "lifetime_ps": 44, "percent_of_heat": 2.4}, {"branch": 4, "at": "q = (1/17, 1/17, 1/3)", "equivalent_wavevectors": 12, "frequency_cm-1": 50, "speed_km_per_s": 3.2, "lifetime_ps": 53, "percent_of_heat": 2.3}, {"branch": 1, "at": "q = (1/17, 0, 0)", "equivalent_wavevectors": 6, "frequency_cm-1": 13, "speed_km_per_s": 2.4, "lifetime_ps": 130, "percent_of_heat": 2.3}, {"branch": 4, "at": "q = (1/17, 1/17, 0)", "equivalent_wavevectors": 6, "frequency_cm-1": 52, "speed_km_per_s": 4.0, "lifetime_ps": 48, "percent_of_heat": 2.0}, {"branch": 1, "at": "q = (0, 1/17, 1/3)", "equivalent_wavevectors": 6, "frequency_cm-1": 22, "speed_km_per_s": 2.5, "lifetime_ps": 79, "percent_of_heat": 1.7}], "heat_capacity_weighted_anharmonic_linewidth_percent_of_frequency": 1.8, "cubic_forces_at_classical_thermal_displacements_percent_of_harmonic": 20, "four_phonon_percent_of_heat_carrying_phonons_scattering": 7, "tunnelling_percent_of_conductivity": 2}, "structure": {"cell": {"a": 3.82, "c": 15.666}, "sites": [["Mg", "2d", "1/3", "2/3", 0.1025], ["Ga", "2d", "1/3", "2/3", 0.6757], ["Se", "1a", 0, 0, 0], ["Se", "2d", "1/3", "2/3", 0.3948], ["S", "2d", "1/3", "2/3", 0.8153]], "relaxed_in": "r²SCAN+rVV10", "starting_structure": "a calculated one, made by putting other elements into a structure from the Materials Project or the Crystallography Open Database and relaxing it with the learned potential PET-OMat"}, "ground_state": {"method": "r²SCAN+rVV10", "program": "dft", "energy_above_hull_meV_per_atom": 4, "magnetic_order": "none"}, "notes_on_the_results": {"notes": ["The conductivity would be 8% higher without four-phonon scattering, and 5% lower in the relaxation-time approximation.", "Our own correction for the longest sound waves, which phono3py's mesh samples poorly, gives 8% of the conductivity.", "By the fitted force constants, the lowest optical mode at Γ is 35 cm⁻¹, moving the atoms mostly perpendicular to c, with 50% of its kinetic energy on Se (50% on Se2) and 47% on Ga; and the lowest mode of the waves that double the cell, at A, is 16 cm⁻¹, moving the atoms mostly perpendicular to c, with 48% of its kinetic energy on Se (29% on Se2 and 19% on Se1), 26% on Ga, 15% on S and 12% on Mg. Under 40 cm⁻¹ the fit can be off by tens of cm⁻¹, and can hide a weak instability. A mode can be low because its atoms are heavy, so these shares needn't show which atom is held most loosely.", "A separate calculation of its harmonic spectrum, by frozen waves, found no imaginary mode at its own wavevectors."]}, "run_times": {"this_property": ["Drawing of randomly displaced supercells: 1 s on 4 vCPUs (AMD EPYC).", "r²SCAN+rVV10 single point, 86 runs: from 9 s (45 atoms, 5 k-points) to 32 s (45 atoms, 24 k-points) on 16 vCPUs, summing to 18 min.", "r²SCAN+rVV10 single point, 18 runs (27 atoms): from 20 s (9 k-points) to 28 s (10 k-points) on 4 vCPUs (AMD EPYC), summing to 7.1 min.", "r²SCAN DFPT permittivity and Born charges with their ground state (9 atoms, 144 k-points, 432-point k-mesh for the density and further k-points of its own for the field's response): 44 s on 16 vCPUs (AMD EPYC).", "phono3py and FourPhonon, phonon Boltzmann transport with three-phonon scattering and randomly sampled four-phonon processes, after a fit of force constants to given forces (9 atoms, 867 three-phonon q-points): 3.4 min on 16 vCPUs (AMD EPYC).", "Together these used 6.5 vCPU-hours."]}}